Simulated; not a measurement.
{"formula": "Sm2AlGe6", "space_group": "C2/m", "property": "plasma frequency and Fermi velocity", "method": {"name": "r²SCAN", "program": "Our DFT code and BoltzTraP2 26.3.1", "known_error": "In our tests on 28 metals, its plasma frequencies missed the measured ones by 13% in the median and were mostly too high, most of all in the magnets Fe and FeSn, at 1.7 and 2.6 times the measured."}, "notes": ["BoltzTraP2 interpolated the bands from 1145 irreducible k-points. The sums over the Fermi surface are at 300 K, without spin–orbit coupling. The plasma frequency is Drude's, unscreened. All electrons are taken to have one mean free path λ, which isn't calculated. Correlations that make electrons heavier are left out.", "The remaining notes are on the crystal's structure and ground state.", "Sm is calculated as trivalent, with its 4f electrons held in the core, so their moment and levels are left out. Its PAW file is pslibrary's, regenerated with an added f projector that was set by agreement with VASP."], "structure": {"cell": {"a": 8.316, "b": 8.644, "c": 10.609, "beta": 101.88}, "sites": [["Sm", "8j", 0.0885, 0.2472, 0.3372], ["Al", "4i", 0.1981, 0, 0.8027], ["Ge", "4i", 0.0707, 0, 0.1151], ["Ge", "4i", 0.1462, 0, 0.5611], ["Ge", "4i", 0.3642, 0, 0.4154], ["Ge", "4i", 0.4908, 0, 0.1157], ["Ge", "8j", 0.2184, 0.2874, 0.8845]], "relaxed_in": "r²SCAN", "starting_structure": "a calculated one from the Materials Project"}, "values": {"plasma_frequency_eV": 3.11, "rms_fermi_velocity_1e5_m_per_s": 5.73, "resistivity_times_mean_free_path_1e-16_ohm_m2": 32.4, "lowest_plasma_frequency_eV": 2.04, "highest_plasma_frequency_eV": 3.66, "resistivity_times_mean_free_path_along_best_axis_1e-16_ohm_m2": 24.2, "resistivity_times_mean_free_path_along_worst_axis_1e-16_ohm_m2": 65.0}, "ground_state": {"method": "r²SCAN", "program": "our DFT code", "energy_above_hull_meV_per_atom": 29, "magnetic_order_without_4f_moments": "none"}, "notes_on_the_results": {"notes": ["The plasma frequency is 3.66 eV at 3° from a, 3.39 along b and 2.04 at 3° from the normal to the ab plane, with a root mean square of 3.11. On their own k-mesh, these sums have 0.23 states per eV and atom at the Fermi level.", "The resistivity times λ is 24.2 × 10⁻¹⁶ Ω m² at 2° from a, 27.8 along b and 65.0 at 2° from the normal to the ab plane, with a harmonic mean of 32.4."]}, "run_times": {"this_property": ["Our DFT code, r²SCAN single point with band energies, 7 runs (18 atoms, 120 k-points): from 21 s (bands at 73 k-points) to 98 s (bands at 1,145 k-points) on 16 vCPUs (AMD EPYC), summing to 7.2 min.", "BoltzTraP2, band interpolation and Boltzmann transport, 4 runs (18 atoms): from 4 s (8 bands, 73 irreducible k-points) to 9 s (8 bands, 1,145 irreducible k-points) on 4 vCPUs (AMD EPYC), summing to 22 s.", "Together these used 1.9 vCPU-hours."]}}